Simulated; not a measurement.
{"formula": "PbBr3", "space_group": "C2/m", "property": "refractive index and optical absorption", "method": {"name": "r²SCAN+rVV10 by independent particles, moved to HSE06's gap, without excitons, local fields, phonons or spin–orbit coupling", "program": "dft", "known_error": "In our tests on 54 crystals with direct gaps over 1.2 eV, it missed the refractive index measured below the gap by 3% on average, while Abbe numbers were about a quarter too high, and absorption near the edge was often only half the measured."}, "notes": ["Local fields, which are strong in a molecule or a molecular ion, would lower the index most along its bonds, and can halve the birefringence. If p, d or f levels of Pb form a band edge, spin–orbit coupling mixes them, which can brighten a weak or forbidden transition, though not one that parity forbids, and can shrink the spread between polarisations.", "The onsets share the error of HSE06's gap. In our tests on 150 semiconductors to which it gave 1 to 4 eV, HSE06 missed the measured gap by 0.3 eV on average, and was up to about 1 eV too narrow in ionic ones.", "Coordinates of k are in the reciprocal axes of the conventional cell.", "The remaining notes are on the crystal's structure and ground state.", "The gap of a halide in r²SCAN+rVV10 is typically 25 to 35% too narrow, by our tests.", "With spin–orbit coupling a gap in r²SCAN+rVV10 is usually too narrow, so it needn't be nearer the real one than the gap without."], "caution": "Some of these results are doubtful; see the notes after them.", "values": {"refractive_index_at_long_wavelengths": 2.34, "electronic_permittivity": 5.48, "refractive_index_at_589_nm": 2.64, "refractive_index_at_589_nm_by_polarisation": {"at 58° from c": 2.09, "along b": 2.21, "at 32° from a": 3.42}, "birefringence_at_long_wavelengths": 0.821, "birefringence_at_589_nm": 1.33, "abbe_number": null, "onset_of_direct_absorption_at_1_per_μm_eV": 2.67, "onset_above_band_gap_eV": 0.09, "onset_of_direct_absorption_at_10_per_μm_eV": 2.73, "direct_absorption_at_589_nm_per_μm": 0, "efficiency_of_an_ideal_solar_cell_0.5_μm_thick_by_direct_absorption_percent": 8.9}, "structure": {"cell": {"a": 13.334, "b": 4.394, "c": 10.734, "beta": 116.72}, "sites": [["Pb", "4i", 0.2082, 0, 0.3025], ["Br", "4i", 0.0563, 0, 0.9362], ["Br", "4i", 0.173, 0, 0.7615], ["Br", "4i", 0.3909, 0, 0.5822]], "relaxed_in": "r²SCAN+rVV10", "starting_structure": "a calculated one from the Alexandria database"}, "ground_state": {"method": "r²SCAN+rVV10", "program": "dft", "energy_above_hull_meV_per_atom": 47, "magnetic_order": "none"}, "notes_on_the_results": {"notes": ["Every transition is moved up by 0.61 eV, which makes the least direct gap 2.67 eV, as in HSE06. The band gap in HSE06 is 2.58 eV, and without phonons nothing is absorbed between the two.", "The transition across r²SCAN+rVV10's least direct gap, at a point near k = (0.08, 0.35, −0.42), is weak: its Kane energy 2|p|²/m is 0.27 eV, as a mean over polarisations. The first transition at that point whose mean Kane energy is 1 eV or more lies 0.53 eV higher. But absorption is strong just above that gap, so the transition across the least direct gap doesn't describe the edge.", "Some polarisation reaches 1 per μm at 2.67 eV, and at 2.77 eV all of them do, a spread of 0.10 eV. The first polarisation lies along b and the last at 56° from c, 90° apart.", "Up to 10 eV, the mean ε₂, smoothed by 0.1 eV, has peaks of 8.4 at 2.9 eV, 9.1 at 3.4 eV and 9.7 at 6.0 eV.", "The mean index rises by 0.4847 from 656 to 486 nm, for an Abbe number of 3.4, which doesn't count, since the crystal absorbs at or near those wavelengths.", "Sunlight (AM1.5G) offers 5.3 mA/cm² above the band gap of 2.58 eV, of which a film 500 nm thick on a mirror, with no reflection at its front, absorbs 4.3 by direct transitions. With only the radiative loss of a perfect absorber with that gap, a film's efficiency would be 8.9%.", "Spin–orbit coupling, which is left out, narrows the least direct gap by 0.11 eV, and may move the onsets by as much.", "The remaining notes are on the crystal's structure and ground state.", "The crystal's relaxation began in space group P-1 with 8 atoms in the primitive cell, and ended within 0.03 Å of the higher symmetry of space group C2/m."]}, "run_times": {"this_property": ["HSE06 single point with band energies (8 atoms, 40 k-points, bands at 11 k-points): 23 s on 16 vCPUs (Intel Xeon).", "r²SCAN+rVV10 single point with independent-particle optics (8 atoms, 64 k-points, 84 bands, k·p interpolation between the k-points): 70 s on 4 vCPUs (Intel Xeon).", "r²SCAN+rVV10 single point with independent-particle optics (8 atoms, 64 k-points, 1 k-point for the optics, 17 empty bands): 32 s on 4 vCPUs (Intel Xeon).", "Together these used 13 vCPU-minutes."]}}